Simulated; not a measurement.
{"formula": "NH4AgMoS4", "space_group": "I-4", "property": "spin–orbit splittings at the band edges", "method": {"name": "r²SCAN with spin–orbit coupling", "program": "dft", "known_error": "In our tests on 11 semiconductors with no atom heavier than tellurium, r²SCAN's split-off energies were typically 5% under the measured ones (in Carrier and Wei, arXiv:cond-mat/0403409), while its gaps are usually too narrow, and its spin splittings have had only one test against measurement (Sakano et al., arXiv:1205.3005)."}, "notes": ["The bands, and so the gap, were made self-consistent with spin–orbit coupling, with no atom moved.", "Coordinates of k are in the reciprocal axes of the conventional cell.", "The remaining notes are on the crystal's structure and ground state.", "r²SCAN+rVV10 puts Cu's and Ag's filled d levels too high, so such a compound's gap is typically 0.6 to 1.1 eV too narrow, and can close."], "structure": {"cell": {"a": 7.889, "c": 5.778}, "sites": [["Ag", "2a", 0, 0, 0], ["Mo", "2b", 0, 0, 0.5], ["N", "2c", 0, 0.5, 0.25], ["H", "8g", 0.0444, 0.4022, 0.3506], ["S", "8g", 0.121, 0.7976, 0.7069]], "relaxed_in": "r²SCAN+rVV10", "starting_structure": "a calculated one from the Materials Project"}, "values": {"r²SCAN_gap_without_the_coupling_eV": 1.44, "r²SCAN_gap_with_the_coupling_eV": 1.43, "valence_top_at": "near k = (0.46, 0.13, 0.51)", "conduction_bottom_at": "zone-boundary point k = (1, 0, 0)", "valence_spin_splitting_meV": 9, "conduction_spin_splitting_meV": 0, "conduction_spin_splitting_coefficient_α_eV_Å": "under 0.05"}, "ground_state": {"method": "r²SCAN+rVV10", "program": "dft", "energy_above_hull_meV_per_atom": 56, "magnetic_order": "none"}, "notes_on_the_results": {"notes": ["Without the coupling, neither edge is a threefold level that lies clear of the other bands, so no split-off energy is given.", "Spins at the valence edge: the band's two branches lie 9.4 meV apart. The edge lies 0.105 Å⁻¹ from the zone-boundary point k = (0.5, 0, 0.5), where time reversal makes them meet, and 8.6 meV higher than the band there. The mean of the two branches is higher at the edge too, and without the coupling the edge already lies 0.13 Å⁻¹ from that point. So it has been moved by something besides the splitting, and no linear coefficient describes it. Close to that point the band's branches part by 2αk, with α of 0.05 eV Å roughly along [0 2 1], under 0.05 roughly along [1 −1 3], and next to nothing at right angles to both, which doesn't count as the edge's.", "Spins at the conduction edge: the band's two branches lie within 1 meV of each other. Near the zone-boundary point k = (1, 0, 0) they have no splitting that is linear in k, or one with a coefficient under 0.05 eV Å. The fit gives about 0.042, which is too small to be resolved here."]}, "run_times": {"this_property": ["r²SCAN single point, 2 runs (11 atoms): 7 s (45 k-points) and 13 s (256 k-points) on 4 vCPUs (AMD EPYC).", "r²SCAN single point with band energies, 4 runs (11 atoms, 45 k-points): from 7 s (bands at 17 k-points) to 16 s (bands at 77 k-points) on 4 vCPUs (AMD EPYC), summing to 43 s.", "r²SCAN+SOC single point with band energies (11 atoms, 45 k-points, with a search for the band edges over many further k-points): 14 s on 16 vCPUs (AMD EPYC).", "Together these used 7.9 vCPU-minutes."]}}